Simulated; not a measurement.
{"title": "Next cycle's ligand exchange, on α-cristobalite SiO₂(101) with 4.9 single silanols per nm²: first LaCp₃ binds at O–H and loses Cp as CpH; then H₂O replaces the grafted group's Cp with OH, releasing CpH (twice); and in this step Hf(NMe₂)₄ binds at the grafted group's O–H and loses NMe₂ as HNMe₂", "sort": "next cycle's ligand exchange", "process": "Steps of this sort occur in a precursor's half-cycle of atomic layer deposition. These molecules and this surface are one of many combinations that were calculated for comparison, and need not be a working process.", "equation": "La–O–H* + Hf(NMe₂)₄ → La–O–Hf(NMe₂)₃* + HNMe₂", "notation": "A star marks what is bound to the surface. The atoms before a grafted atom count the surface's hydrogens that its ligands have taken, and it may be bonded to more. Cp is cyclopentadienyl and NMe₂ is dimethylamido.", "surface": "α-cristobalite SiO₂(101) with 4.9 single silanols per nm², carrying the product of O–H* + LaCp₃ → O–La(C₅H₅)₂* + CpH, and then of O–La(C₅H₅)₂* + H₂O → O–La(C₅H₅)(OH)* + CpH, and then of O–La(C₅H₅)(OH)* + H₂O → O–La(OH)₂* + CpH. Its La atom is bonded to two O and two OH of the face's own", "molecules": ["LaCp₃, tris(cyclopentadienyl)lanthanum", "H₂O, water", "Hf(NMe₂)₄, tetrakis(dimethylamido)hafnium (TDMAH)", "HNMe₂, dimethylamine"], "series": [{"series": "on α-cristobalite SiO₂(101) with 4.9 single silanols per nm²: first LaCp₃ binds at O–H and loses Cp as CpH; then H₂O replaces the grafted group's Cp with OH, releasing CpH (twice); and in this step M(NMe₂)₄ binds at the grafted group's O–H and loses NMe₂ as HNMe₂", "what_changes": "the central atom M", "here": "Hf"}, {"series": "on α-cristobalite SiO₂(101) with 4.9 single silanols per nm²: first LaCp₃ binds at O–H and loses Cp as CpH; then H₂O replaces the grafted group's Cp with OH, releasing CpH (twice); and in this step HfL₄ binds at the grafted group's O–H and loses L as HL", "what_changes": "the ligand L", "here": "NMe₂"}, {"series": "on α-cristobalite SiO₂(101) with 4.9 single silanols per nm², at a grafted M–OH: Hf(NMe₂)₄ binds at O–H and loses NMe₂ as HNMe₂", "what_changes": "the hydroxide or amide that is grafted beneath", "here": "La(OH)₂"}], "method": {"slab": "The slab was cut from the bulk crystal, with two sheets of tetrahedra. Its lowest layers are held at the bulk's places, and their cut bonds are capped with H. Its top was annealed with the learned potential PET-MAD-S 1.6, and r²SCAN+rVV10 then chose among several forms. The cell has r²SCAN+rVV10's own lattice constants. For this record DFT relaxed all but the 40 held atoms of the slab's 116 (LaSi₃₂H₁₇O₆₆), in a periodic cell of 12.86 by 12.86 Å at 99° (1.63 nm²) that is 27.5 Å high.", "dft": "Plane-wave PAW DFT in our DFT code, with a cutoff of 540 eV (around which the plane waves fade out), the Γ point alone, Gaussian smearing of 0.01 eV and a dipole correction. Each gas is one molecule in a box, at the same cutoff. Structures were converged on r²SCAN+rVV10's own forces, to 0.03 eV/Å unless a doubt says otherwise, by our optimiser, in which a learned potential only chooses the next point. Each energy is then a single point with a search for lower electronic states, magnetic ones included. The values in HSE06-D3(BJ), rev-vdW-DF2, RPBE and ωB97M-V are such single points on r²SCAN+rVV10's structures, and not those methods' own minima or saddles. RPBE has no dispersion term, so can put a state that dispersion binds, as it does a large adsorbed molecule, far too high.", "search": "Paths were searched with the potential PET-MAD (PET-MAD-S 1.6, learned from r²SCAN without spin), with D3(BJ) added. From 4 choices of reacting atoms it relaxed 224 poses with the bonds half made, tried to climb from 32 of them to saddles, and drove the bonds from 20 other starts, and found 39 paths, repeats included. A second learned potential made 188 further searches for saddles and relaxed 200 poses of the adsorbed gas. 11 of the lowest paths were then tried in DFT. The record gives one that runs downhill from the gas if there is one, and otherwise the lowest, preferring those without side reactions. Each saddle has a negative curvature in DFT, and was followed down on both sides. A lower path, or another reaction altogether, may exist. Any barrier between the gas and the path's start wasn't searched for in DFT.", "zero_point_terms": "They are harmonic, from the vibrations of 18 atoms at and around the reacting bonds, with all the others held. Each is for r²SCAN+rVV10's own states, and needn't suit a method whose value is between others. None is given for a value whose free molecule isn't wholly among those atoms.", "warnings": "The optimiser's points go through the program's interface for dynamics, which can warn of a trajectory's energy whenever the search jumps to an unrelated structure. A real change of electronic state at a given structure shows against its single point, and is then listed as a doubt."}, "known_errors": ["This sort of step missed our check against measurements. Against 4 measured apparent activation energies, of silanes with silica's OH and of water with Al–CH₃, with zero-point terms added, r²SCAN+rVV10 was off by 0.27 eV on average (31% of their mean size), and too low in 2. On the same structures the error was 0.26 eV (30%) in HSE06-D3(BJ), 0.28 eV (33%) in rev-vdW-DF2, 0.48 eV (56%) in RPBE. Of 5 differences over 0.3 eV between those cases, r²SCAN+rVV10 had the right sign in 3, and was off by 0.45 eV (55%) on average. One reference was measured in supercritical CO₂, and one is our slope through two measured rates. No barrier of a metal precursor, or on a nitride, was checked. As a rough test of energies, one molecule's ligand exchanges in r²SCAN+rVV10 released this share of a whole cycle's measured heat, which includes the film's condensation: 72% for Al₂O₃.", "In 97 random steps of this kind, searched with one potential, a second search with twice the tries found a path more than 0.1 eV lower, or one with no barrier, in 16, where barriers averaged 0.9 eV. Three slower ones hadn't ended, and neither search can find a mechanism that wasn't among its routes.", "On our structures, mostly of non-metals, VASP's single points repeated 133 of r²SCAN+rVV10's barriers to 0.008 eV on average (1% of their mean size), and 159 reaction energies to 0.012 eV (1%). A finer k-mesh moved such values by under 0.01 eV on average (under 1%), and by 0.17 eV at most.", "Energies are electronic ones, extrapolated to no smearing, with no zero-point, thermal or entropy terms and no spin–orbit coupling. They hold for this slab and coverage, and the slab's size wasn't varied for this case."], "doubts": ["Some of these results are doubtful; see the notes after them."], "reacting_bonds": {"site_and_mechanism": "at an OH bonded to one La, with that group's own hydrogen", "bonds_to_form": ["H116–N119", "Hf117–O115"], "bonds_to_break": ["O115–H116"], "bonds_free_to_break_or_stay": ["Hf117–N119"]}, "outcome": "One saddle was found on the path. The path's largest rise is from the path's end to the products apart.", "values": [{"quantity": "barrier", "definition": "The energy of the saddle less that of the path's start.", "eV": {"r²SCAN+rVV10": 0.75, "HSE06-D3(BJ)": 0.76, "rev-vdW-DF2": 0.69, "RPBE": 0.59, "ωB97M-V": 0.85}, "agreement": "The slab's 4 methods with dispersion span 0.16 eV, or 21% of r²SCAN+rVV10's value.", "zero_point_term_to_add_eV": {"r²SCAN+rVV10": -0.09}}, {"quantity": "saddle's energy from the gas", "definition": "The energy of the saddle less that of the reactants apart. It's negative where the saddle lies below the gas's level.", "eV": {"r²SCAN+rVV10": -1.98, "HSE06-D3(BJ)": -1.85, "rev-vdW-DF2": -1.64, "RPBE": 0.32, "ωB97M-V": -1.89}, "agreement": "The slab's 4 methods with dispersion agree on the sign, and span 0.34 eV, or 17% of r²SCAN+rVV10's value. RPBE, without dispersion, has the opposite sign to r²SCAN+rVV10."}, {"quantity": "reverse barrier", "definition": "The energy of the saddle less that of the path's end.", "eV": {"r²SCAN+rVV10": 1.02, "HSE06-D3(BJ)": 1.01, "rev-vdW-DF2": 0.96, "RPBE": 0.9, "ωB97M-V": 1.14}, "agreement": "The slab's 4 methods with dispersion span 0.18 eV, or 18% of r²SCAN+rVV10's value.", "zero_point_term_to_add_eV": {"r²SCAN+rVV10": -0.2}}, {"quantity": "largest rise", "definition": "Each method's own largest rise from one state to a later one, between the reactants and the products, among the states that it calculated. In r²SCAN+rVV10 it's from the path's end to the products apart.", "eV": {"r²SCAN+rVV10": 1.02, "HSE06-D3(BJ)": 0.91, "rev-vdW-DF2": 0.84, "RPBE": 0.59, "ωB97M-V": 1.08}, "agreement": "The slab's 4 methods with dispersion span 0.24 eV, or 24% of r²SCAN+rVV10's value.", "zero_point_term_to_add_eV": {"r²SCAN+rVV10": -0.11}}, {"quantity": "adsorption energy", "definition": "The energy of the path's start less that of the reactants apart. It's negative where the gas binds. The value includes a change of the surface's own, in which O98–H113 parted. Only places near the reacting sites were searched.", "eV": {"r²SCAN+rVV10": -2.73, "HSE06-D3(BJ)": -2.61, "rev-vdW-DF2": -2.34, "RPBE": -0.27, "ωB97M-V": -2.75}, "agreement": "The slab's 4 methods with dispersion agree on the sign, and span 0.41 eV, or 15% of r²SCAN+rVV10's value. RPBE, without dispersion, has the same sign as r²SCAN+rVV10."}, {"quantity": "reaction energy", "definition": "The energy of the products apart less that of the reactants apart. It's negative where the step releases energy. The surface after was relaxed from this path's end, and may not be in its lowest form.", "eV": {"r²SCAN+rVV10": -1.98, "HSE06-D3(BJ)": -1.95, "rev-vdW-DF2": -1.76, "RPBE": -0.74, "ωB97M-V": -1.96}, "agreement": "The slab's 4 methods with dispersion agree on the sign, and span 0.22 eV, or 11% of r²SCAN+rVV10's value. RPBE, without dispersion, has the same sign as r²SCAN+rVV10."}, {"quantity": "reaction energy to the lowest product found", "definition": "The same equation's energy, to the lowest product found, which DFT relaxed from a like state that this or another case had reached on the same face. This case's series take this value. Its route or site, before it relaxed: at an OH on La, with the protons on and beside the graft free to move. In it O98 is bonded to Si74 and La111; O104 is bonded to Si81, Hf117 and La111; O112 is bonded to H113, H114 and La111; H113 is bonded to O112; O115 is bonded to H116, Hf117 and La111; H116 is bonded to O115; Hf117 is bonded to N146, N128, N137, O115 and O104.", "eV": {"r²SCAN+rVV10": -2.78, "HSE06-D3(BJ)": -2.77, "rev-vdW-DF2": -2.45, "RPBE": -1.27, "ωB97M-V": -2.81}, "agreement": "The slab's 4 methods with dispersion agree on the sign, and span 0.36 eV, or 13% of r²SCAN+rVV10's value. RPBE, without dispersion, has the same sign as r²SCAN+rVV10."}, {"quantity": "reaction energy before anything leaves", "definition": "The energy of the path's end less that of the reactants apart.", "eV": {"r²SCAN+rVV10": -3.0, "HSE06-D3(BJ)": -2.86, "rev-vdW-DF2": -2.6, "RPBE": -0.58, "ωB97M-V": -3.03}, "agreement": "The slab's 4 methods with dispersion agree on the sign, and span 0.43 eV, or 14% of r²SCAN+rVV10's value. RPBE, without dispersion, has the same sign as r²SCAN+rVV10."}, {"quantity": "desorption energy of what leaves", "definition": "The energy of the products apart less that of the path's end. It includes the surface's relaxation afterwards, and no barrier to it was searched for.", "eV": {"r²SCAN+rVV10": 1.02, "HSE06-D3(BJ)": 0.91, "rev-vdW-DF2": 0.84, "RPBE": -0.16, "ωB97M-V": 1.08}, "agreement": "The slab's 4 methods with dispersion agree on the sign, and span 0.24 eV, or 24% of r²SCAN+rVV10's value. RPBE, without dispersion, has the opposite sign to r²SCAN+rVV10.", "zero_point_term_to_add_eV": {"r²SCAN+rVV10": -0.11}}], "rate_constants": {"about": "log₁₀ of rates in s⁻¹ over one saddle at one site, by harmonic transition-state theory. Each takes its method's energies, and r²SCAN+rVV10's quantum vibrations of the atoms that the zero-point terms cover, with those under 50 cm⁻¹ raised to that. The spread is that of the methods with dispersion. It isn't the whole error, since tunnelling, other paths, anharmonic motion and the other atoms' entropy are left out. None is given where a barrier is too low for the theory, or from a molecule that the method binds by under 3kT. They haven't been checked against measurements, and aren't rates of growth or etching.", "tables": [{"of": "From the path's start over the saddle. The molecule can desorb instead, so this doesn't rank gases by how readily they react. Another stretch of the step rises by more than this barrier, so the whole step can be slower.", "rates": [{"celsius": 100, "log10_per_second": {"r²SCAN+rVV10": 3.5, "HSE06-D3(BJ)": 3.5, "rev-vdW-DF2": 4.3, "RPBE": 5.7, "ωB97M-V": 2.2}, "spread_in_decades": 2.1}, {"celsius": 200, "log10_per_second": {"r²SCAN+rVV10": 5.4, "HSE06-D3(BJ)": 5.4, "rev-vdW-DF2": 6.0, "RPBE": 7.1, "ωB97M-V": 4.4}, "spread_in_decades": 1.6}, {"celsius": 300, "log10_per_second": {"r²SCAN+rVV10": 6.6, "HSE06-D3(BJ)": 6.6, "rev-vdW-DF2": 7.1, "RPBE": 8.1, "ωB97M-V": 5.8}, "spread_in_decades": 1.3}, {"celsius": 400, "log10_per_second": {"r²SCAN+rVV10": 7.5, "HSE06-D3(BJ)": 7.5, "rev-vdW-DF2": 7.9, "RPBE": 8.7, "ωB97M-V": 6.8}, "spread_in_decades": 1.1}]}, {"of": "Backwards from the path's end over the saddle. The molecule can desorb instead, so this doesn't rank gases by how readily they react.", "rates": [{"celsius": 100, "log10_per_second": {"r²SCAN+rVV10": 2.0, "HSE06-D3(BJ)": 2.1, "rev-vdW-DF2": 2.8, "RPBE": null, "ωB97M-V": 0.4}, "spread_in_decades": 2.4}, {"celsius": 200, "log10_per_second": {"r²SCAN+rVV10": 4.4, "HSE06-D3(BJ)": 4.5, "rev-vdW-DF2": 5.1, "RPBE": null, "ωB97M-V": 3.2}, "spread_in_decades": 1.9}, {"celsius": 300, "log10_per_second": {"r²SCAN+rVV10": 6.0, "HSE06-D3(BJ)": 6.1, "rev-vdW-DF2": 6.6, "RPBE": null, "ωB97M-V": 5.0}, "spread_in_decades": 1.6}, {"celsius": 400, "log10_per_second": {"r²SCAN+rVV10": 7.1, "HSE06-D3(BJ)": 7.2, "rev-vdW-DF2": 7.6, "RPBE": null, "ωB97M-V": 6.3}, "spread_in_decades": 1.3}]}]}, "notes": ["The first path began above the adsorbed complex, and had its top at -1.86 eV from the reactants apart in r²SCAN+rVV10. So the potential also drove the step's bonds from that complex, and DFT tried the lowest of those paths. This record gives the second path. The first's last energy is -1.80 eV.", "In the search for the lowest product the protons around the graft could move. So its bridging O usually keeps an H, with a neighbouring group having lost one instead, and the graft can gain a further bond to the surface. The equation shows neither."], "states": {"about": "All of these are r²SCAN+rVV10's, unless a key names another method. An atom's number is its place in the cell, and a bonded neighbour is any atom within about 1.3 times the sum of the covalent radii, which at a saddle can be a mere contact. Energies count from the surface before the step, with any arriving gas far away. An imaginary wavenumber is from DFT's curvature along a direction that the optimiser's model gave, so its size is a lower limit. Stiff vibrations are the harmonic ones above 1300 cm⁻¹, of the atoms around the reacting bonds alone. A slab's gap and edges are those of the whole thin slab at its k-points, surface states and underside included, so they aren't the material's own. Where a molecule has no bound empty level, its LUMO is a state of its box. The dipole is the whole cell's, and is positive where its positive end is on top.", "in_order": [{"state": "the surface before the step", "is": "a minimum", "lengths_Å": {"O115–H116": 0.96}, "stiff_vibrations_per_cm": [2903, 3233, 3889], "bonded_neighbours_Å": {"O115": "H116 0.96, La111 2.24", "H116": "O115 0.96"}, "bader_charges_e": {"O115": -1.3, "H116": 0.58}, "gap_eV": {"r²SCAN+rVV10": 5.7, "HSE06-D3(BJ)": 6.74}, "band_edges_from_the_vacuum_eV": {"r²SCAN+rVV10": {"highest_filled": -7.06, "lowest_empty": -1.36}, "HSE06-D3(BJ)": {"highest_filled": -7.93, "lowest_empty": -1.19}}, "dipole_e_Å": 0.17}, {"state": "the arriving gas", "is": "a molecule of HfC₈H₂₄N₄", "lengths_Å": {"Hf117–N119": 2.03}, "bonded_neighbours_Å": {"Hf117": "N119 2.03, N137 2.03, N146 2.04, N128 2.04", "N119": "C120 1.44, C118 1.45, Hf117 2.03"}, "bader_charges_e": {"Hf117": 2.4, "N119": -1.27}, "homo_lumo_gap_eV": {"r²SCAN+rVV10": 4.44, "HSE06-D3(BJ)": 4.79}}, {"state": "the path's start", "is": "a minimum", "energy_eV": -2.73, "lengths_Å": {"H116–N119": 3.62, "Hf117–O115": 2.14, "O115–H116": 0.96, "Hf117–N119": 2.01}, "bonded_neighbours_Å": {"O115": "H116 0.96, Hf117 2.14, La111 2.43", "H116": "O115 0.96", "Hf117": "N119 2.01, N128 2.08, N137 2.14, N146 2.21, O115 2.14", "N119": "C118 1.45, C120 1.45, Hf117 2.01"}, "bader_charges_e": {"O115": -1.3, "H116": 0.59, "Hf117": 2.49, "N119": -1.26, "sum over the atoms from the gas": 0.11}, "gap_eV": {"r²SCAN+rVV10": 3.38, "HSE06-D3(BJ)": 4.17}, "dipole_e_Å": 0.37, "other_bonds_since_the_reactants": "La111–N146, La111–C147 and O112–H113 formed, and La111–O112 lengthened by over a fifth, and O98–H113 and H108–La111 parted"}, {"state": "the saddle", "is": "a saddle", "energy_eV": -1.98, "lengths_Å": {"H116–N119": 1.38, "Hf117–O115": 2.07, "O115–H116": 1.17, "Hf117–N119": 2.21}, "angles_deg": {"O115–H116–N119": 141, "Hf117–N119–H116": 69, "H116–O115–Hf117": 78, "N119–Hf117–O115": 68}, "imaginary_wavenumber_per_cm": 1082, "bonded_neighbours_Å": {"O115": "H116 1.17, Hf117 2.07, La111 2.32", "H116": "O115 1.17, Hf117 2.15", "Hf117": "N128 2.05, N137 2.07, N146 2.16, N119 2.21, O115 2.07, H116 2.15, C127 2.84", "N119": "C120 1.45, C118 1.45, Hf117 2.21"}, "bader_charges_e": {"O115": -1.31, "H116": 0.56, "Hf117": 2.48, "N119": -1.24}, "gap_eV": {"r²SCAN+rVV10": 3.87, "HSE06-D3(BJ)": 4.6}, "dipole_e_Å": 0.67, "other_bonds_since_the_reactants": "La111–C145, La111–N146 and O112–H113 formed, and O98–H113, H108–La111 and La111–O112 parted"}, {"state": "the path's end", "is": "a minimum", "energy_eV": -3.0, "lengths_Å": {"H116–N119": 1.02, "Hf117–O115": 1.89, "O115–H116": 2.87, "Hf117–N119": 2.41}, "bonded_neighbours_Å": {"O115": "Hf117 1.89, La111 2.27", "H116": "N119 1.02", "Hf117": "O115 1.89, N128 2.06, N137 2.11, N146 2.21, N119 2.41", "N119": "H116 1.02, C120 1.47, C118 1.48, Hf117 2.41"}, "bader_charges_e": {"O115": -1.25, "H116": 0.38, "Hf117": 2.48, "N119": -1.1}, "gap_eV": {"r²SCAN+rVV10": 3.71, "HSE06-D3(BJ)": 4.45}, "dipole_e_Å": 0.64, "other_bonds_since_the_reactants": "La111–C145, La111–N146 and O112–H113 formed, and O98–H113, H108–La111 and La111–O112 parted"}, {"state": "the surface after the step", "is": "a minimum", "lengths_Å": {"Hf117–O115": 1.86}, "stiff_vibrations_per_cm": [3477, 3589], "bonded_neighbours_Å": {"O115": "Hf117 1.86, La111 2.30", "Hf117": "O115 1.86, N128 2.02, N137 2.09, N146 2.12"}, "bader_charges_e": {"O115": -1.23, "Hf117": 2.41}, "gap_eV": {"r²SCAN+rVV10": 4.12, "HSE06-D3(BJ)": 4.76}, "band_edges_from_the_vacuum_eV": {"r²SCAN+rVV10": {"highest_filled": -5.0, "lowest_empty": -0.88}, "HSE06-D3(BJ)": {"highest_filled": -5.61, "lowest_empty": -0.85}}, "dipole_e_Å": 0.89, "other_bonds_since_the_reactants": "La111–N146, La111–C147 and O112–H113 formed, and O98–H113, H108–La111 and La111–O112 parted"}, {"state": "the leaving gas", "is": "a molecule of C₂H₇N", "lengths_Å": {"H116–N119": 1.01}, "bonded_neighbours_Å": {"H116": "N119 1.01", "N119": "H116 1.01, C120 1.45, C118 1.45"}, "bader_charges_e": {"H116": 0.34, "N119": -1.03}, "homo_lumo_gap_eV": {"r²SCAN+rVV10": 5.15, "HSE06-D3(BJ)": 5.59}}]}, "structures": {"about": "Positions in Å of the reacting groups and the atoms that hold them, with the vacuum along +z. The slab is periodic in its plane, so two bonded atoms may be printed a cell apart. The minima and saddles are r²SCAN+rVV10's.", "the path's start": "La111 4.51 0.38 15.00; O115 6.33 1.98 14.78; H116 6.46 2.49 13.98; Hf117 7.42 2.33 16.59; C118 9.55 0.16 15.82; N119 9.20 1.53 16.14; C120 10.36 2.41 16.14; H121 8.66 -0.46 15.78; H122 10.05 0.09 14.85; H123 10.23 -0.26 16.57; H124 11.16 2.03 16.79; H125 10.09 3.41 16.50; H126 10.77 2.52 15.13; C127 6.97 3.59 19.40; N128 7.82 2.74 18.59; C129 8.89 2.20 19.40; H130 6.17 4.04 18.79; H131 7.54 4.41 19.86; H132 6.49 3.04 20.22; H133 9.53 1.54 18.80; H134 8.51 1.62 20.25; H135 9.52 3.00 19.82; C136 8.07 5.40 16.88; N137 7.36 4.41 16.08; C138 6.10 5.01 15.62; H139 7.46 5.76 17.72; H140 8.99 4.98 17.31; H141 8.34 6.28 16.28; H142 6.29 5.88 14.98; H143 5.50 5.37 16.47; H144 5.50 4.30 15.06; C145 6.16 -0.10 18.10; N146 5.78 0.96 17.17; C147 4.61 1.68 17.68; H148 7.06 -0.61 17.74; H149 5.37 -0.86 18.21; H150 6.38 0.30 19.10; H151 4.36 2.53 17.04; H152 3.70 1.04 17.72; H153 4.75 2.06 18.70", "the saddle": "La111 4.58 0.36 15.02; O115 6.63 1.44 15.01; H116 7.79 1.40 15.08; Hf117 6.99 2.43 16.79; C118 9.16 0.05 16.19; N119 8.81 1.45 16.01; C120 9.99 2.28 15.91; H121 8.26 -0.57 16.22; H122 9.78 -0.31 15.35; H123 9.74 -0.12 17.11; H124 10.62 2.22 16.81; H125 9.72 3.33 15.77; H126 10.62 1.99 15.06; C127 7.04 3.24 19.51; N128 7.86 2.42 18.64; C129 8.97 1.84 19.35; H130 6.22 3.72 18.95; H131 7.62 4.06 19.96; H132 6.58 2.67 20.32; H133 9.58 1.24 18.68; H134 8.63 1.19 20.18; H135 9.61 2.61 19.80; C136 7.73 5.47 16.98; N137 7.05 4.43 16.23; C138 5.85 4.95 15.58; H139 7.08 5.92 17.75; H140 8.62 5.07 17.48; H141 8.05 6.29 16.32; H142 6.09 5.69 14.82; H143 5.17 5.43 16.30; H144 5.30 4.14 15.08; C145 5.15 0.36 18.09; N146 5.08 1.60 17.34; C147 3.94 2.41 17.77; H148 6.02 -0.24 17.78; H149 4.24 -0.27 17.95; H150 5.25 0.51 19.17; H151 3.91 3.34 17.20; H152 2.99 1.89 17.59; H153 3.98 2.65 18.84", "the path's end": "La111 4.58 0.34 15.06; O115 6.68 1.20 15.03; H116 9.29 2.35 14.67; Hf117 7.13 2.25 16.54; C118 9.84 0.69 15.70; N119 9.37 2.10 15.66; C120 10.38 2.97 16.27; H121 9.06 0.04 15.30; H122 10.75 0.56 15.12; H123 10.04 0.43 16.73; H124 10.42 2.77 17.34; H125 10.10 4.02 16.12; H126 11.38 2.80 15.83; C127 7.79 2.31 19.36; N128 7.93 1.40 18.24; C129 8.32 0.08 18.67; H130 7.35 3.27 19.03; H131 8.75 2.55 19.84; H132 7.12 1.92 20.14; H133 8.32 -0.62 17.84; H134 7.63 -0.31 19.44; H135 9.33 0.07 19.12; C136 7.79 5.27 17.10; N137 7.13 4.33 16.21; C138 6.03 4.99 15.51; H139 7.08 5.72 17.82; H140 8.59 4.79 17.67; H141 8.25 6.11 16.55; H142 6.40 5.79 14.85; H143 5.33 5.45 16.21; H144 5.48 4.27 14.90; C145 4.89 0.68 18.09; N146 5.07 1.83 17.21; C147 4.03 2.82 17.48; H148 5.61 -0.11 17.85; H149 3.87 0.26 18.02; H150 5.05 0.92 19.15; H151 4.09 3.64 16.76; H152 3.02 2.38 17.38; H153 4.10 3.24 18.49"}, "notes_on_the_results": {"doubts": ["The prepared surface is metastable. ", "By the path's start, O98–H113 parted too. The equation doesn't show that, and the energies include it.", "Another proposed path, which might be lower, came to nothing in DFT. It reacted in another way first.", "One of the potential's lowest adsorbed complexes reacted as DFT relaxed it, by this step or another, so there may be a way with no barrier, or a deeper well before the saddle.", "This path's product lies 0.8 eV above the lowest that was found in r²SCAN+rVV10, so the rise to it is this path's alone, and the step's may be far lower."]}, "run_times": ["search for the lowest product with the learned potential PET-MAD and D3(BJ), 4 runs (127 to 153 atoms): 236 to 953 s each on 16 vCPUs (AMD EPYC, Intel Xeon).", "first guesses at the step's saddles with the learned potential PET-MAD and D3(BJ), 4 runs (127 to 153 atoms): 387 to 505 s each on 16 vCPUs (AMD EPYC).", "relaxations with a learned potential, and not DFT, 5 runs (116 to 153 atoms): 35 to 77 s each on one shared H100.", "checks of the proposed structures with the learned potential PET-MAD and D3(BJ), 5 runs (127 to 153 atoms): 57 to 470 s each on 8 vCPUs (AMD EPYC, Intel Xeon).", "r²SCAN+rVV10 relaxation in our DFT code, with the learned potential PET-MAD choosing the steps, 27 runs (112 to 153 atoms): 32 to 824 s each on 16 vCPUs (AMD EPYC, AMD EPYC 9755, AMD EPYC 9R45, Intel Xeon).", "r²SCAN+rVV10 single point in our DFT code, with a search for lower electronic states, 33 runs (112 to 153 atoms): 43 to 331 s each on 16 vCPUs (AMD EPYC, AMD EPYC 9755, Intel Xeon).", "r²SCAN+rVV10 relaxation of a molecule in our DFT code, with the learned potential PET-MAD choosing the steps, 2 runs (31 to 37 atoms): 44 to 97 s each on 16 vCPUs (AMD EPYC).", "r²SCAN+rVV10 single point of a molecule in our DFT code, with a search for lower electronic states, 2 runs (31 to 37 atoms): 30 to 53 s each on 16 vCPUs (AMD EPYC).", "r²SCAN+rVV10 relaxation of a molecule in our DFT code, with the learned potential PET-MAD choosing the steps, 5 runs (3 to 10 atoms): 12 to 31 s each on 8 vCPUs (AMD EPYC, AMD EPYC 9755).", "r²SCAN+rVV10 single point of a molecule in our DFT code, with a search for lower electronic states, 5 runs (3 to 10 atoms): 15 to 55 s each on 8 vCPUs (AMD EPYC, AMD EPYC 9755).", "search for the step's paths with the learned potential PET-MAD and D3(BJ) (153 atoms): 7,713 s on 16 vCPUs (AMD EPYC).", "searches for saddles and their ends with a learned potential, and not DFT, 3 runs (153 atoms): 31 to 158 s each on one shared H100.", "turning groups about their bonds, with no energies: 3 s on 4 vCPUs (AMD EPYC).", "r²SCAN+rVV10 search for saddles and their ends in our DFT code, with the learned potential PET-MAD choosing the steps, 2 runs (153 atoms): 1,471 to 2,272 s each on 16 vCPUs (AMD EPYC, AMD EPYC 9755).", "relaxations with the learned potential PET-MAD and D3(BJ), 2 runs (143 atoms): 89 to 205 s each on 16 vCPUs (AMD EPYC, Intel Xeon).", "rev-vdW-DF2 single point in our DFT code, with a search for lower electronic states, 2 runs (116 to 143 atoms): 56 to 104 s each on 16 vCPUs (AMD EPYC, Intel Xeon Platinum 8488C).", "RPBE single point in our DFT code, with a search for lower electronic states, 2 runs (116 to 143 atoms): 53 to 55 s each on 16 vCPUs (AMD EPYC 9755, Intel Xeon).", "HSE06-D3(BJ) single point in our DFT code, with a search for lower electronic states (143 atoms): 24 s on one H100.", "ωB97M-V single point in our DFT code, with a search for lower electronic states (143 atoms): 32 s on one H100.", "rev-vdW-DF2 single point of a molecule in our DFT code, with a search for lower electronic states (37 atoms): 39 s on 16 vCPUs (AMD EPYC).", "RPBE single point of a molecule in our DFT code, with a search for lower electronic states (37 atoms): 22 s on 16 vCPUs (AMD EPYC).", "HSE06-D3(BJ) single point of a molecule in our DFT code, with a search for lower electronic states (37 atoms): 14 s on one H200.", "ωB97M-V single point of a molecule in our DFT code, with a search for lower electronic states (37 atoms): 29 s on one H200.", "rev-vdW-DF2 single point of a molecule in our DFT code, with a search for lower electronic states, 2 runs (10 atoms): 22 to 32 s each on 8 vCPUs (AMD EPYC 9755).", "RPBE single point of a molecule in our DFT code, with a search for lower electronic states, 2 runs (10 atoms): 15 to 18 s each on 8 vCPUs (AMD EPYC 9755).", "HSE06-D3(BJ) single point of a molecule in our DFT code, with a search for lower electronic states, 2 runs (10 atoms): 25 to 33 s each on 8 vCPUs (AMD EPYC 9755).", "ωB97M-V single point of a molecule in our DFT code, with a search for lower electronic states, 2 runs (10 atoms): 86 to 127 s each on 8 vCPUs (AMD EPYC 9755).", "HSE06-D3(BJ) single point in our DFT code, with a search for lower electronic states (116 atoms): 640 s on 16 vCPUs (Intel Xeon).", "ωB97M-V single point in our DFT code, with a search for lower electronic states (116 atoms): 441 s on 16 vCPUs (AMD EPYC).", "rev-vdW-DF2 single points on 4 structures in our DFT code, with a search for lower electronic states, 2 runs (153 atoms): 417 to 534 s each on 16 vCPUs (AMD EPYC 9755, Intel Xeon).", "RPBE single points on 4 structures in our DFT code, with a search for lower electronic states, 2 runs (153 atoms): 351 to 409 s each on 16 vCPUs (AMD EPYC 9755, Intel Xeon).", "HSE06-D3(BJ) single points on 4 structures in our DFT code, with a search for lower electronic states (153 atoms): 991 s on 16 vCPUs (AMD EPYC).", "a run of our DFT code that needed more memory (153 atoms): 5,542 s on 16 vCPUs (AMD EPYC 9755).", "ωB97M-V single points on 4 structures in our DFT code, with a search for lower electronic states (153 atoms): 4,096 s on 32 vCPUs (Intel Xeon).", "r²SCAN+rVV10 force constants by finite differences in our DFT code, 11 runs (37 to 153 atoms): 541 to 2,751 s each on 16 vCPUs (AMD EPYC, AMD EPYC 9755, Intel Xeon).", "r²SCAN+rVV10 force constants by finite differences in our DFT code, 2 runs (10 atoms): 305 to 342 s each on 8 vCPUs (AMD EPYC 9755).", "search for paths from the adsorbed complex with the learned potential PET-MAD and D3(BJ) (153 atoms): 1,261 s on 8 vCPUs (AMD EPYC).", "r²SCAN+rVV10 search for a saddle in our DFT code, with the learned potential PET-MAD choosing the steps, 2 runs (153 atoms): 241 to 332 s each on 16 vCPUs (AMD EPYC, AMD EPYC 9755).", "HSE06-D3(BJ) single points on 4 structures in our DFT code, with a search for lower electronic states (153 atoms): 59 s on one H100.", "ωB97M-V single points on 4 structures in our DFT code, with a search for lower electronic states (153 atoms): 159 s on one H100."]}